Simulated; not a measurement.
{"formula": "IrOF2", "space_group": "Pca2_1", "property": "magnetic moments under pressure", "method": {"name": "r²SCAN+rVV10, from cells of slightly less and more volume with the shape and atoms relaxed, at 0 K", "program": "dft", "known_error": "In our tests of r²SCAN on three strongly magnetic metals, the net moment's fall with pressure was within 12% of the measured one in two of them, but three times too small in YFe₂, and in 29 crystals whose d ln m/d ln V was 1 or more, another meta-GGA found no magnetic order in half, and typically differed by a factor of two in the rest."}, "notes": ["Its molecules, chains or layers are only weakly bound to one another, so the modulus, and any slope per GPa, is rough.", "The values leave out spin–orbit coupling.", "The remaining notes are on the crystal's structure and ground state.", "Without a U, r²SCAN+rVV10 can turn an insulating oxide or halide with moments into a metal.", "The magnetic orders were compared without spin–orbit coupling, which is strong on Ir, and can change which is lowest.", "r²SCAN+rVV10 can give a metal moments that are too large, or that the real one lacks, and can choose the wrong order."], "caution": "Some of these results are doubtful; see the notes after them.", "values": {"log_moment_slope_with_log_volume": 0.35, "hydrostatic_bulk_modulus_GPa": 66.6}, "structure": {"cell": {"a": 4.922, "b": 7.425, "c": 4.924}, "sites": [["Ir", "4a", 0.0098, 0.1593, 0], ["O", "4a", 0.1529, 0.0684, 0.3488], ["F", "4a", 0.1429, 0.3832, 0.1148], ["F", "4a", 0.1581, 0.7425, 0.1581]], "relaxed_in": "r²SCAN+rVV10", "starting_structure": "a calculated one from the Open Quantum Materials Database"}, "ground_state": {"method": "r²SCAN+rVV10", "program": "dft", "energy_above_hull_meV_per_atom": 43, "magnetic_order": "ferromagnetic", "kind_of_order_is_decided_in_this_method": false}, "notes_on_the_results": {"notes": ["With 2% less and more volume (steps of 0.02 in ln V), and the shape and atoms relaxed, in the same magnetic order, the pressure changes by +1.57 and −1.10 GPa, which is a bulk modulus of 66.6 GPa. Each 1% of volume changes a by 0.14%, b by 0.68% and c by 0.17%.", "The integral of the spin density's size, which is 0.22 μB per atom, changes by −0.83% when squeezed and by +0.57% when stretched, so d ln m/d ln V is 0.35. The net moment changes by −0.007 and +0.005 μB per formula unit.", "In this method a strain lowers the structure's energy, so it is mechanically unstable, and these results are for it with its symmetry kept.", "The remaining notes are on the crystal's structure and ground state.", "The magnetic order is undecided, since the lowest states are too close to rank with confidence.", "Spin–orbit coupling takes the ground state's density of states at the Fermi level from 0.37 to 0.24 per eV per atom."]}, "run_times": {"this_property": ["r²SCAN+rVV10 relaxation in a fixed cell, 8 runs (16 atoms, 490 k-points, spin-polarised): from 48 s (4 steps) to 88 s (5 steps) on 16 vCPUs, summing to 9.3 min."]}}